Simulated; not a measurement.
{"formula": "Y2NbRu3", "space_group": "Cmmm", "property": "relaxed structure and formation energy", "method": {"name": "r²SCAN", "program": "dft", "known_error": "On alloys and other crystals with few anions or none in our tests, it missed measured formation enthalpies by 0.05 eV per atom and volumes by 1.5% on average. Its competing phases and elements may have used any of our builds. Put on one zero, their energies agreed within 0.13 meV per atom in nine of ten, but about one magnetic run in fifty ended in another state."}, "notes": ["A learned potential took the relaxation's first steps, and DFT finished it. No distortion of lower symmetry was looked for, except any that an order of spins or orbitals brings, so the crystal may be unstable against one.", "The hull is built from a list of measured and predicted phases of these elements, in the same method. Most of those were relaxed by a learned potential and then loosely by DFT, which in a few left the potential's cell as it was.", "In our tests the cohesive energies of 22 transition metals missed by 0.4 eV per atom on average, and a compound carries its elements' errors in proportion.", "The states at the Fermi level are averaged over about 0.1 eV.", "A label such as Y1 counts that element's sites, in the structure's order.", "The formation energy is relative to hcp Y (ferromagnetic in r²SCAN, unlike the real metal; the moments lower that metal by about 40 meV per Y atom), bcc Nb and hcp Ru."], "structure": {"cell": {"a": 4.66, "b": 13.962, "c": 6.727}, "sites": [["Y", "2a", 0, 0, 0], ["Y", "2d", 0, 0, 0.5], ["Y", "4i", 0, 0.3341, 0], ["Nb", "4j", 0, 0.3318, 0.5], ["Ru", "4l", 0, 0.5, 0.2694], ["Ru", "8n", 0, 0.174, 0.2767]], "relaxed_in": "r²SCAN", "before_relaxation": {"source": "a guess, made by putting other elements into a known structure and scaling its cell", "space_group": "Cmmm", "cell": {"a": 4.7, "b": 14.077, "c": 6.678}, "sites": [["Y", "2a", 0, 0, 0], ["Y", "2d", 0, 0, 0.5], ["Y", "4i", 0, 0.3337, 0], ["Nb", "4j", 0, 0.3352, 0.5], ["Ru", "4l", 0, 0.5, 0.2562], ["Ru", "8n", 0, 0.1694, 0.2591]]}}, "values": {"formation_energy_eV_per_atom": -0.365, "energy_above_hull_meV_per_atom": 17, "cohesive_energy_eV_per_atom": 5.96, "band_gap_eV": 0.0, "states_at_fermi_level_per_eV_per_atom": 0.29, "unenhanced_sommerfeld_coefficient_mJ_per_K2_per_mol_of_atoms": 0.69, "density_g_per_cm3": 8.71, "volume_Å3_per_atom": 18.24, "magnetic_order": "none", "dimensions_of_bonding": 3, "is_polar": false, "nearest_neighbours_Å": {"Nb–Ru": 2.67, "Y–Ru": 2.8}, "neighbours": {"Y1": "8 Ru (4 at 2.95 and 4 at 3.06 Å) and 6 Y (4 at 3.29 and 2 at 3.36 Å)", "Y2": "8 Ru (4 at 2.80 and 4 at 2.86 Å), 4 Nb at 3.31 Å and 2 Y at 3.36 Å", "Y3": "8 Ru (2 at 2.91, 2 at 2.94 and 4 at 2.98 Å), 4 Y (2 at 3.29 and 2 at 3.31 Å) and 2 Nb at 3.36 Å", "Nb": "8 Ru (2 at 2.67, 4 at 2.77 and 2 at 2.81 Å), 2 Nb at 3.26 Å and 4 Y (2 at 3.31 and 2 at 3.36 Å)", "Ru1": "6 Y (2 at 2.80, 2 at 2.94 and 2 at 2.95 Å), 2 Nb at 2.81 Å and 5 Ru (1 at 3.10 and 4 at 3.37 Å)", "Ru2": "3 Nb (1 at 2.67 and 2 at 2.77 Å), 5 Y at 2.86 to 3.06 Å and 5 Ru (1 at 3.00, 2 at 3.15 and 2 at 3.37 Å)"}, "lowest_mixture_of_other_formulas": [{"formula": "YNbRu2", "space_group": "P4/mmm", "share_of_atoms": 0.667, "formation_energy_eV_per_atom": -0.375, "structure_is_from": "OQMD"}, {"formula": "Y3Ru2", "space_group": "I4/mmm", "share_of_atoms": 0.208, "formation_energy_eV_per_atom": -0.331, "structure_is_by_analogy": true}, {"formula": "YRu2", "space_group": "P6_3/mmc", "share_of_atoms": 0.125, "formation_energy_eV_per_atom": -0.314, "structure_is_from": "the Materials Project"}], "energy_above_that_mixture_meV_per_atom": -6}, "notes_on_the_results": {"notes": ["The crystal lies 17 meV per atom above another structure of this formula, one from our own calculations in space group Pmmm. That structure has a formation energy of −0.382 eV per atom and 18.3 Å³ per atom, and is listed with 12 atoms in its primitive cell. On its own mesh of k-points, that structure's gap is zero in r²SCAN.", "No lower state came from starting with parallel spins.", "Its electrons could fill whole bands, but these overlap the next by at least 1.36 eV."]}, "run_times": {"relaxation_and_ground_state": ["The learned potential PET-MAD, first guess at the structure, which DFT may not use (12 atoms): 10 s on 4 vCPUs (AMD EPYC).", "r²SCAN single point, 4 runs (12 atoms): from 10 s (144 k-points, light settings) to 35 s (144 k-points, spin-polarised, light settings) on 4 vCPUs, summing to 83 s.", "r²SCAN single point (12 atoms, 432 k-points): 10 s on 16 vCPUs (AMD EPYC).", "r²SCAN relaxation, 2 runs (12 atoms): 10 s (200 k-points, 5 steps) and 16 s (432 k-points, 4 steps) on 16 vCPUs (AMD EPYC).", "r²SCAN single point with band energies (12 atoms, 192 k-points, bands at 188 k-points): 13 s on 16 vCPUs (AMD EPYC).", "Together these used 19 vCPU-minutes."]}}